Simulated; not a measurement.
{"formula": "AlAsTe", "space_group": "P2_13", "property": "elastic stiffness", "method": {"name": "r²SCAN, from the stresses under strains of about 1% with the atoms relaxed, at 0 K", "program": "dft", "known_error": "In our tests of r²SCAN on semiconductors and insulators without moments, the bulk modulus was typically 6% from the measured one (167 crystals), and the shear modulus 4%, mostly too high (57)."}, "notes": ["The constants are the independent ones, in Voigt's notation.", "The first three moduli are a polycrystal's, as Hill's means of Reuss's and Voigt's bounds, and they give the sound speeds and the Debye temperature. The hydrostatic bulk modulus is a single crystal's, in the limit of zero pressure. The minimum conductivity is Cahill's estimate of what vibrations alone would carry in the same solid fully disordered, at high temperature, and isn't the crystal's.", "An elastically stable crystal can still have unstable vibrations.", "The values leave out spin–orbit coupling."], "caution": "The crystal's structure or ground state is in some doubt; see the notes after the results.", "values": {"bulk_modulus_GPa": 67.7, "shear_modulus_GPa": 42.2, "young_modulus_GPa": 105, "poisson_ratio": 0.24, "elastically_stable": true, "elastic_constants_GPa": {"C11": 105, "C12": 49.4, "C44": 56.2}, "density_g_per_cm3": 5.52, "hydrostatic_bulk_modulus_GPa": 67.7, "bulk_modulus_bounds_GPa": [67.7, 67.7], "shear_modulus_bounds_GPa": [39.7, 44.7], "universal_anisotropy_index": 0.63, "bulk_over_shear_modulus": 1.6, "young_moduli_along_x_y_z_GPa": [72.8, 72.8, 72.8], "linear_compressibilities_along_x_y_z_per_TPa": [4.92, 4.92, 4.92], "longitudinal_sound_speed_km_per_s": 4.74, "transverse_sound_speed_km_per_s": 2.77, "mean_sound_speed_km_per_s": 3.07, "debye_temperature_K": 321, "minimum_lattice_thermal_conductivity_W_per_m_K": 0.71}, "structure": {"cell": {"a": 6.513}, "sites": [["Al", "4a", 0.2771, 0.2771, 0.2771], ["As", "4a", 0.8648, 0.8648, 0.8648], ["Te", "4a", 0.635, 0.635, 0.635]], "relaxed_in": "r²SCAN", "starting_structure": "a calculated one from the Alexandria database"}, "ground_state": {"method": "r²SCAN", "program": "dft", "energy_above_hull_meV_per_atom": 92, "magnetic_order": "none"}, "notes_on_the_results": {"notes": ["The remaining notes are on the crystal's structure and ground state.", "Without spin–orbit coupling, a narrow gap in r²SCAN of a compound of Sb, Te, Hg or Tl can be too wide as well as too narrow."]}, "run_times": {"this_property": ["r²SCAN relaxation in a fixed cell for the elastic constants, 2 runs (12 atoms, 250 k-points): 60 s (5 steps) and 93 s (4 steps) on 16 vCPUs (Intel Xeon)."]}}